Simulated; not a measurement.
{"formula": "LaCoB", "space_group": "P4/nmm", "property": "plasma frequency and Fermi velocity", "method": {"name": "r²SCAN+rVV10", "program": "The DFT code and BoltzTraP2 26.3.1", "known_error": "In our tests on 28 metals, its plasma frequencies missed the measured ones by 13% in the median and were mostly too high, most of all in the magnets Fe and FeSn, at 1.7 and 2.6 times the measured."}, "notes": ["BoltzTraP2 interpolated the bands from 455 irreducible k-points. The sums over the Fermi surface are at 300 K, without spin–orbit coupling. The plasma frequency is Drude's, unscreened. All electrons are taken to have one mean free path λ, which isn't calculated. Correlations that make electrons heavier are left out.", "These are the figures of the magnetic order that is given, and can change much with that order."], "caution": "The crystal's structure or ground state is in some doubt; see the notes after the results.", "structure": {"origin_choice": 2, "cell": {"a": 3.573, "c": 8.345}, "sites": [["La", "2c", 0.25, 0.25, 0.2887], ["Co", "2a", 0.75, 0.25, 0], ["B", "2c", 0.25, 0.25, 0.8926]], "relaxed_in": "r²SCAN+rVV10", "starting_structure": "a calculated one, made by putting other elements into a structure from the Materials Project or the Crystallography Open Database and relaxing it with the learned potential PET-OMat"}, "values": {"plasma_frequency_eV": 3.23, "rms_fermi_velocity_1e5_m_per_s": 3.79, "resistivity_times_mean_free_path_1e-16_ohm_m2": 18.2, "lowest_plasma_frequency_eV": 2.47, "highest_plasma_frequency_eV": 3.55, "resistivity_times_mean_free_path_along_best_axis_1e-16_ohm_m2": 15.2, "resistivity_times_mean_free_path_along_worst_axis_1e-16_ohm_m2": 29.9, "spin_polarisation_of_current_percent": 3}, "ground_state": {"method": "r²SCAN+rVV10", "program": "dft", "energy_above_hull_meV_per_atom": 0, "magnetic_order": "ferromagnetic", "kind_of_order_is_decided_in_this_method": false}, "notes_on_the_results": {"notes": ["The plasma frequency is 3.55 eV in the ab plane and 2.47 along c, with a root mean square of 3.23.", "The resistivity times λ is 15.2 × 10⁻¹⁶ Ω m² in the ab plane and 29.9 along c, with a harmonic mean of 18.2.", "The mean plasma frequency is 2.32 eV for the majority spin and 2.25 eV for the minority spin, which add in squares. In these sums the two spins have 0.24 and 0.25 states per eV and atom, with root-mean-square velocities of 3.89 and 3.69 × 10⁵ m/s. With one relaxation time, the current's spin polarisation is 3%, in favour of the majority spin.", "The remaining notes are on the crystal's structure and ground state.", "DFT often gives a metal weak moments that the real one lacks, so this one's may not be real."]}, "run_times": {"this_property": ["r²SCAN+rVV10 single point with band energies, 5 runs (6 atoms, 784 k-points, spin-polarised): from 10 s (bands at 192 k-points) to 15 s (bands at 455 k-points) on 16 vCPUs (AMD EPYC), summing to 67 s.", "BoltzTraP2, band interpolation and Boltzmann transport, 3 runs (6 atoms, 14 bands): from 4 s (75 irreducible k-points) to 6 s (455 irreducible k-points) on 4 vCPUs (Intel Xeon), summing to 14 s.", "Together these used 19 vCPU-minutes."]}}